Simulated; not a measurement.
{"material": "amorphous Mg₁O₀.₈₆N₀.₁ on Si", "family": "amorphous insulators on silicon, germanium and other cubic channels", "design": {"channel": "Si", "host": "Mg", "guest": null, "share": 0.3, "nitrogen": 0.1}, "what": "one periodic stack of amorphous Mg₁O₀.₈₆N₀.₁ and Si(001), with two interfaces", "formula": "Mg76N8O80Si88", "method": "A stack is periodic, with two abrupt interfaces on Si(001), and has no native oxide, interlayer, hydrogen or fixed charge. The insulator has just enough extra anions to take the electrons of the faces' cut bonds. The insulator was melted and quenched between the faces by the learned potential PET-MAD, with every mass set to 25 u, under restraints that keep the channel whole, its back bonds free of anions, the anions apart and the film unpolarised. Then r²SCAN relaxed it for up to about eight steps at one k-point, with the channel's inner planes held, and lined up the two sides by the potentials at their atoms. The insulator's edges are medians over 6 cells of the glass alone, which PET-MAD quenched and r²SCAN relaxed. They are from PBE0 with 1/ε∞ of exact exchange, in one snapshot of PET-MAD's zero-point and 300 K vibrations. The channel's edges are HSE06's at r²SCAN's lattice, with the valence edge raised as spin–orbit coupling raises r²SCAN's. The code is our DFT code, but for the channel's lattice and spin–orbit shift and the glass's ε∞, which are VASP's.", "check_against_measurements": {"summary": "This method failed its check, against internal photoemission from one group on 12 channels and photoemission from seven groups on silicon. Between channels, a change in the insulator's conduction edge over the channel's valence edge was 0.68 eV off (root mean square), where 0.5 was allowed and predicting no change gives 0.70. A change of insulator was 0.69 eV off for electrons, against 0.64, and 0.87 for holes, against 0.92. Without silica, both were about twice as far off as predicting no change. Against internal photoemission, the conduction edges of insulators other than silica lay 0.5 eV too low on silicon, on average, and 0.5 eV too high on germanium. Barriers for holes were 0.7 eV too high on average, and Al₂O₃'s and HfO₂'s on silicon 0.9 to 2.3 eV too high. Nine of the alloy channels weren't compared, SiGe among them. The channel's gap, which the barrier for electrons subtracts, is unchecked, as are the density, the permittivity and the bonds.", "properties": {}}, "caveats": ["The potential feels no long-range field, and it sets where the ions near the interface end up, and so the interface's dipole. Melting eight pairs again in r²SCAN moved their mean barriers by up to 0.7 eV, and the standard errors leave that out.", "A stack has a gap if r²SCAN gives it over 0.3 eV at its one k-point. The others are averaged in, and the mean is unsound if they are the majority.", "By our own rule, a cell is partly crystallised if its cations' strongest Bragg peak is over half a perfect crystal's. Glassy ones have 0.15 to 0.4 of it, and some lie between.", "The hybrid's gaps of these glasses can miss those of real films by about 2 eV either way. Silica's is 9.9 eV against a measured 8.9 (Afanas'ev and Stesmans, 2000)."], "against_photoemission": "This very pair wasn't compared. In the check's MgO on Si, the insulator's conduction edge over the channel's valence edge is 0.80 eV below one group's measured value, and the barrier for holes is 0.31 eV above what follows from that group's gap of the insulator. Nitrogen moves the valence edge, and this design may miss by another amount.", "this_stack": {"electron_barrier_ev": 1.155, "hole_barrier_ev": 1.912, "r2scan_gap_at_one_k_point_ev": 1.193}, "mean_of_all_stacks": {"electron_barrier_ev": 0.842, "hole_barrier_ev": 2.226, "percent_with_a_gap": 100.0}, "partly_crystallised": false, "strongest_bragg_peak_of_the_cations": 0.244, "mean_atom_of_the_channel_faces": {"bonds_to_insulator_anions": 2.0, "bonds_to_insulator_cations": 0.125, "bonds_along_the_face": 0.0, "share_with_under_four_bonds": 0.0}, "largest_force_left_ev_angstrom": 0.084, "quench_ps": 14.1, "structure_from_learned_potential": {"lattice_angstrom": [[10.88, 0.0, 0.0], [0.0, 10.88, 0.0], [0.0, 0.0, 31.914]], "sites_fractional": [["Si", 0.0122, 0.0267, 0.426], ["Si", 0.2223, 0.2386, 0.4241], ["Si", 0.0255, 0.5194, 0.423], ["Si", 0.2299, 0.7324, 0.4276], ["Si", 0.5222, 0.031, 0.4311], ["Si", 0.7353, 0.2242, 0.4238], ["Si", 0.5295, 0.5075, 0.4274], ["Si", 0.7295, 0.7295, 0.4263], ["Si", 0.1242, 0.3769, 0.3798], ["Si", 0.373, 0.1252, 0.387], ["Si", 0.1271, 0.8805, 0.3855], ["Si", 0.3791, 0.6224, 0.3878], ["Si", 0.6312, 0.3718, 0.383], ["Si", 0.8734, 0.1218, 0.3807], ["Si", 0.6185, 0.8769, 0.3865], ["Si", 0.8766, 0.6278, 0.3845], ["Si", 0.998, 0.2498, 0.3395], ["Si", 0.2533, 0.0004, 0.3419], ["Si", 0.0005, 0.7552, 0.3419], ["Si", 0.2557, 0.503, 0.3412], ["Si", 0.4975, 0.2495, 0.3422], ["Si", 0.7461, 0.9946, 0.3411], ["Si", 0.4982, 0.7497, 0.3427], ["Si", 0.7534, 0.5012, 0.3411], ["Si", 0.125, 0.125, 0.2983], ["Si", 0.375, 0.375, 0.2983], ["Si", 0.125, 0.625, 0.2983], ["Si", 0.375, 0.875, 0.2983], ["Si", 0.625, 0.125, 0.2983], ["Si", 0.875, 0.375, 0.2983], ["Si", 0.625, 0.625, 0.2983], ["Si", 0.875, 0.875, 0.2983], ["Si", 0.0, 0.0, 0.2557], ["Si", 0.25, 0.25, 0.2557], ["Si", 0.0, 0.5, 0.2557], ["Si", 0.25, 0.75, 0.2557], ["Si", 0.5, 0.0, 0.2557], ["Si", 0.75, 0.25, 0.2557], ["Si", 0.5, 0.5, 0.2557], ["Si", 0.75, 0.75, 0.2557], ["Si", 0.125, 0.375, 0.2131], ["Si", 0.375, 0.125, 0.2131], ["Si", 0.125, 0.875, 0.2131], ["Si", 0.375, 0.625, 0.2131], ["Si", 0.625, 0.375, 0.2131], ["Si", 0.875, 0.125, 0.2131], ["Si", 0.625, 0.875, 0.2131], ["Si", 0.875, 0.625, 0.2131], ["Si", 0.0, 0.25, 0.1705], ["Si", 0.25, 0.0, 0.1705], ["Si", 0.0, 0.75, 0.1705], ["Si", 0.25, 0.5, 0.1705], ["Si", 0.5, 0.25, 0.1705], ["Si", 0.75, 0.0, 0.1705], ["Si", 0.5, 0.75, 0.1705], ["Si", 0.75, 0.5, 0.1705], ["Si", 0.125, 0.125, 0.1278], ["Si", 0.375, 0.375, 0.1278], ["Si", 0.125, 0.625, 0.1278], ["Si", 0.375, 0.875, 0.1278], ["Si", 0.625, 0.125, 0.1278], ["Si", 0.875, 0.375, 0.1278], ["Si", 0.625, 0.625, 0.1278], ["Si", 0.875, 0.875, 0.1278], ["Si", 0.9974, 0.0033, 0.0836], ["Si", 0.2462, 0.253, 0.0853], ["Si", 0.9987, 0.5028, 0.0844], ["Si", 0.2502, 0.7478, 0.0846], ["Si", 0.5025, 0.9955, 0.0877], ["Si", 0.7482, 0.2557, 0.0843], ["Si", 0.4973, 0.5031, 0.0832], ["Si", 0.749, 0.7521, 0.0838], ["Si", 0.1303, 0.3844, 0.041], ["Si", 0.3707, 0.1154, 0.0486], ["Si", 0.1212, 0.871, 0.0427], ["Si", 0.3743, 0.6273, 0.0386], ["Si", 0.62, 0.3788, 0.0398], ["Si", 0.8792, 0.1378, 0.0405], ["Si", 0.6253, 0.8808, 0.0418], ["Si", 0.8705, 0.6263, 0.0404], ["Si", 0.9887, 0.2854, 0.9972], ["Si", 0.2696, 0.9756, 0.004], ["Si", 0.0132, 0.7341, 0.9981], ["Si", 0.2274, 0.5273, 0.994], ["Si", 0.4963, 0.229, 0.006], ["Si", 0.7217, 0.04, 0.0032], ["Si", 0.4848, 0.7735, 0.9987], ["Si", 0.7669, 0.4829, 0.9964], ["O", 0.1332, 0.6189, 0.4327], ["Mg", 0.3429, 0.6083, 0.8914], ["O", 0.0676, 0.3431, 0.6321], ["O", 0.3981, 0.2675, 0.9704], ["Mg", 0.1191, 0.4282, 0.909], ["Mg", 0.6396, 0.1022, 0.9219], ["Mg", 0.6929, 0.1331, 0.5955], ["N", 0.6797, 0.0448, 0.7241], ["O", 0.6493, 0.2266, 0.5395], ["Mg", 0.808, 0.699, 0.8311], ["O", 0.8106, 0.2695, 0.4676], ["O", 0.7758, 0.6149, 0.7672], ["Mg", 0.5406, 0.9226, 0.7076], ["Mg", 0.0755, 0.1052, 0.7309], ["Mg", 0.8838, 0.4175, 0.8601], ["Mg", 0.6476, 0.8673, 0.585], ["O", 0.1154, 0.6277, 0.9874], ["O", 0.9868, 0.463, 0.4676], ["Mg", 0.8555, 0.6371, 0.9203], ["Mg", 0.7545, 0.1162, 0.5003], ["O", 0.004, 0.0058, 0.8948], ["Mg", 0.9467, 0.2305, 0.6589], ["Mg", 0.855, 0.9125, 0.9177], ["Mg", 0.6073, 0.6034, 0.5077], ["Mg", 0.4407, 0.3736, 0.7585], ["Mg", 0.7166, 0.2365, 0.7421], ["Mg", 0.2087, 0.4365, 0.5891], ["Mg", 0.7504, 0.8099, 0.7471], ["O", 0.4336, 0.9542, 0.7566], ["O", 0.4756, 0.9792, 0.4782], ["O", 0.7697, 0.0096, 0.9568], ["Mg", 0.5648, 0.1499, 0.6821], ["Mg", 0.192, 0.3364, 0.7455], ["Mg", 0.3624, 0.1502, 0.5986], ["O", 0.5488, 0.287, 0.7205], ["O", 0.2912, 0.2524, 0.8914], ["Mg", 0.2151, 0.7219, 0.6342], ["Mg", 0.1007, 0.8846, 0.4979], ["O", 0.73, 0.536, 0.95], ["O", 0.3032, 0.5253, 0.5444], ["Mg", 0.1169, 0.0696, 0.8493], ["O", 0.9728, 0.0595, 0.6823], ["O", 0.2288, 0.9909, 0.5252], ["O", 0.7232, 0.9691, 0.5314], ["O", 0.1654, 0.9364, 0.7279], ["Mg", 0.6845, 0.2076, 0.8466], ["O", 0.3107, 0.2832, 0.7893], ["O", 0.2514, 0.7853, 0.4743], ["Mg", 0.6203, 0.8922, 0.864], ["O", 0.9625, 0.9733, 0.47], ["Mg", 0.1615, 0.6007, 0.7977], ["N", 0.0035, 0.7254, 0.816], ["Mg", 0.6182, 0.8715, 0.4953], ["O", 0.7399, 0.5394, 0.8592], ["Mg", 0.0333, 0.8845, 0.6876], ["O", 0.1912, 0.5477, 0.6416], ["O", 0.9837, 0.5374, 0.8959], ["Mg", 0.4109, 0.8476, 0.918], ["O", 0.0479, 0.5192, 0.5659], ["O", 0.3548, 0.3266, 0.6222], ["O", 0.2677, 0.7707, 0.5758], ["N", 0.6354, 0.1262, 0.4478], ["O", 0.5065, 0.9927, 0.9029], ["Mg", 0.8611, 0.9596, 0.832], ["O", 0.8048, 0.2935, 0.8946], ["O", 0.0444, 0.7844, 0.6379], ["Mg", 0.9519, 0.652, 0.7563], ["O", 0.0368, 0.2578, 0.7571], ["O", 0.9896, 0.9347, 0.5631], ["Mg", 0.9428, 0.1843, 0.9042], ["Mg", 0.9329, 0.3934, 0.7429], ["O", 0.8398, 0.4797, 0.6176], ["Mg", 0.9481, 0.2135, 0.8051], ["Mg", 0.0455, 0.8733, 0.7765], ["Mg", 0.8971, 0.8445, 0.6066], ["O", 0.7515, 0.0415, 0.8712], ["Mg", 0.6626, 0.4096, 0.9035], ["O", 0.0568, 0.2619, 0.9508], ["Mg", 0.3623, 0.3972, 0.5065], ["N", 0.0844, 0.522, 0.7441], ["N", 0.7908, 0.3151, 0.7989], ["O", 0.7206, 0.8699, 0.8054], ["O", 0.5105, 0.7667, 0.6141], ["N", 0.2347, 0.777, 0.8964], ["Mg", 0.2246, 0.3276, 0.8402], ["O", 0.7587, 0.7807, 0.4728], ["Mg", 0.2208, 0.332, 0.6633], ["Mg", 0.4214, 0.3546, 0.917], ["O", 0.5353, 0.1265, 0.8174], ["Mg", 0.5123, 0.3469, 0.5829], ["O", 0.2096, 0.5105, 0.8544], ["O", 0.2129, 0.1942, 0.7027], ["O", 0.5627, 0.2516, 0.8946], ["O", 0.8754, 0.3803, 0.9877], ["O", 0.8283, 0.3201, 0.6986], ["O", 0.8597, 0.2019, 0.605], ["O", 0.2087, 0.0289, 0.9609], ["Mg", 0.5994, 0.6546, 0.8998], ["Mg", 0.4316, 0.6529, 0.5687], ["Mg", 0.9548, 0.3504, 0.5812], ["O", 0.7838, 0.7464, 0.5722], ["Mg", 0.1629, 0.924, 0.5799], ["Mg", 0.6956, 0.4765, 0.8031], ["O", 0.2531, 0.0162, 0.6212], ["O", 0.1007, 0.1505, 0.4401], ["Mg", 0.7358, 0.5739, 0.5802], ["Mg", 0.94, 0.569, 0.5163], ["Mg", 0.4617, 0.6591, 0.8064], ["Mg", 0.4277, 0.1254, 0.8702], ["Mg", 0.011, 0.5362, 0.6283], ["O", 0.5176, 0.4511, 0.4759], ["O", 0.2572, 0.4782, 0.9465], ["Mg", 0.9655, 0.1065, 0.569], ["O", 0.5256, 0.736, 0.9521], ["O", 0.0503, 0.2571, 0.8558], ["O", 0.7674, 0.7739, 0.8901], ["Mg", 0.2112, 0.1716, 0.5178], ["Mg", 0.0906, 0.6731, 0.8721], ["O", 0.3256, 0.4224, 0.71], ["O", 0.9661, 0.787, 0.9519], ["Mg", 0.9922, 0.2895, 0.481], ["O", 0.0195, 0.7298, 0.5134], ["O", 0.3245, 0.7288, 0.6868], ["Mg", 0.3617, 0.8673, 0.5138], ["O", 0.6016, 0.7565, 0.7146], ["O", 0.9983, 0.0343, 0.8013], ["Mg", 0.1237, 0.8972, 0.9255], ["O", 0.2969, 0.7218, 0.7891], ["N", 0.4837, 0.7531, 0.8596], ["Mg", 0.6318, 0.5833, 0.7292], ["O", 0.51, 0.7532, 0.5217], ["Mg", 0.6912, 0.3682, 0.5054], ["O", 0.7683, 0.5203, 0.5202], ["O", 0.3814, 0.2411, 0.5423], ["O", 0.2637, 0.2924, 0.4691], ["Mg", 0.4137, 0.9176, 0.6172], ["O", 0.4972, 0.5049, 0.9013], ["Mg", 0.2762, 0.0425, 0.6821], ["O", 0.2845, 0.0257, 0.8357], ["Mg", 0.7241, 0.3951, 0.6546], ["Mg", 0.3162, 0.8417, 0.8402], ["O", 0.3755, 0.8784, 0.9864], ["O", 0.5348, 0.5183, 0.7777], ["O", 0.753, 0.9606, 0.6254], ["Mg", 0.2272, 0.5712, 0.7026], ["O", 0.5873, 0.5195, 0.6735], ["O", 0.4499, 0.0192, 0.6681], ["Mg", 0.2374, 0.2009, 0.9472], ["Mg", 0.6025, 0.003, 0.781], ["Mg", 0.1652, 0.6469, 0.5398], ["O", 0.6, 0.2643, 0.6327], ["O", 0.9239, 0.8187, 0.7306], ["Mg", 0.3112, 0.828, 0.7401], ["Mg", 0.4699, 0.3817, 0.6724], ["N", 0.0458, 0.239, 0.5369], ["O", 0.6085, 0.1379, 0.9871], ["O", 0.6268, 0.6204, 0.4398], ["Mg", 0.3718, 0.104, 0.7876], ["O", 0.5617, 0.5153, 0.566], ["Mg", 0.8032, 0.0119, 0.6805], ["Mg", 0.5077, 0.1169, 0.5249], ["O", 0.5007, 0.0272, 0.5783], ["Mg", 0.5035, 0.6827, 0.6669], ["Mg", 0.8669, 0.8394, 0.5222]]}, "structure_after_r2scan": {"lattice_angstrom": [[10.88, 0.0, 0.0], [0.0, 10.88, 0.0], [0.0, 0.0, 31.914]], "sites_fractional": [["Si", 0.0126, 0.0247, 0.4253], ["Si", 0.2217, 0.2383, 0.4232], ["Si", 0.026, 0.5209, 0.423], ["Si", 0.2292, 0.7338, 0.4274], ["Si", 0.5207, 0.0317, 0.4312], ["Si", 0.7356, 0.2249, 0.4228], ["Si", 0.53, 0.5102, 0.427], ["Si", 0.7289, 0.7322, 0.4264], ["Si", 0.1231, 0.3776, 0.3795], ["Si", 0.3728, 0.1254, 0.3867], ["Si", 0.1273, 0.8798, 0.3849], ["Si", 0.3784, 0.6235, 0.3879], ["Si", 0.6308, 0.3731, 0.3829], ["Si", 0.8737, 0.1214, 0.3804], ["Si", 0.6173, 0.8776, 0.3866], ["Si", 0.8762, 0.6293, 0.385], ["Si", 0.9981, 0.2494, 0.3392], ["Si", 0.253, 0.0004, 0.3414], ["Si", 0.0004, 0.7546, 0.3416], ["Si", 0.2552, 0.5033, 0.341], ["Si", 0.4977, 0.2499, 0.3419], ["Si", 0.7456, 0.9945, 0.3408], ["Si", 0.4987, 0.7494, 0.3424], ["Si", 0.7538, 0.5023, 0.341], ["Si", 0.125, 0.125, 0.2983], ["Si", 0.375, 0.375, 0.2983], ["Si", 0.125, 0.625, 0.2983], ["Si", 0.375, 0.875, 0.2983], ["Si", 0.625, 0.125, 0.2983], ["Si", 0.875, 0.375, 0.2983], ["Si", 0.625, 0.625, 0.2983], ["Si", 0.875, 0.875, 0.2983], ["Si", 0.0, 0.0, 0.2557], ["Si", 0.25, 0.25, 0.2557], ["Si", 0.0, 0.5, 0.2557], ["Si", 0.25, 0.75, 0.2557], ["Si", 0.5, 0.0, 0.2557], ["Si", 0.75, 0.25, 0.2557], ["Si", 0.5, 0.5, 0.2557], ["Si", 0.75, 0.75, 0.2557], ["Si", 0.125, 0.375, 0.2131], ["Si", 0.375, 0.125, 0.2131], ["Si", 0.125, 0.875, 0.2131], ["Si", 0.375, 0.625, 0.2131], ["Si", 0.625, 0.375, 0.2131], ["Si", 0.875, 0.125, 0.2131], ["Si", 0.625, 0.875, 0.2131], ["Si", 0.875, 0.625, 0.2131], ["Si", 0.0, 0.25, 0.1705], ["Si", 0.25, 0.0, 0.1705], ["Si", 0.0, 0.75, 0.1705], ["Si", 0.25, 0.5, 0.1705], ["Si", 0.5, 0.25, 0.1705], ["Si", 0.75, 0.0, 0.1705], ["Si", 0.5, 0.75, 0.1705], ["Si", 0.75, 0.5, 0.1705], ["Si", 0.125, 0.125, 0.1278], ["Si", 0.375, 0.375, 0.1278], ["Si", 0.125, 0.625, 0.1278], ["Si", 0.375, 0.875, 0.1278], ["Si", 0.625, 0.125, 0.1278], ["Si", 0.875, 0.375, 0.1278], ["Si", 0.625, 0.625, 0.1278], ["Si", 0.875, 0.875, 0.1278], ["Si", 0.9987, 0.0016, 0.084], ["Si", 0.2473, 0.2512, 0.0858], ["Si", 0.9989, 0.502, 0.0847], ["Si", 0.2517, 0.746, 0.0846], ["Si", 0.5034, 0.994, 0.0878], ["Si", 0.7488, 0.2547, 0.0846], ["Si", 0.4984, 0.5018, 0.0835], ["Si", 0.7502, 0.7511, 0.0841], ["Si", 0.1297, 0.3809, 0.042], ["Si", 0.3703, 0.1135, 0.0489], ["Si", 0.1225, 0.8698, 0.0429], ["Si", 0.3753, 0.6238, 0.0384], ["Si", 0.6206, 0.3769, 0.04], ["Si", 0.8796, 0.1356, 0.0415], ["Si", 0.6266, 0.8785, 0.0418], ["Si", 0.8719, 0.6258, 0.0404], ["Si", 0.987, 0.2828, 0.9986], ["Si", 0.2709, 0.9736, 0.0038], ["Si", 0.0185, 0.7301, 0.9986], ["Si", 0.2268, 0.5204, 0.9951], ["Si", 0.4977, 0.2255, 0.0069], ["Si", 0.7234, 0.0385, 0.0039], ["Si", 0.4855, 0.7717, 0.9992], ["Si", 0.7683, 0.4815, 0.9972], ["O", 0.1349, 0.6187, 0.4332], ["Mg", 0.3519, 0.6124, 0.8855], ["O", 0.0705, 0.3422, 0.6304], ["O", 0.4016, 0.2617, 0.9705], ["Mg", 0.124, 0.4156, 0.9083], ["Mg", 0.6409, 0.102, 0.9225], ["Mg", 0.6888, 0.1347, 0.5951], ["N", 0.6834, 0.049, 0.7253], ["O", 0.6444, 0.2347, 0.5387], ["Mg", 0.8142, 0.7011, 0.8307], ["O", 0.8082, 0.2725, 0.4666], ["O", 0.7804, 0.6169, 0.7686], ["Mg", 0.5447, 0.9252, 0.7109], ["Mg", 0.0783, 0.1102, 0.7321], ["Mg", 0.8901, 0.4085, 0.8605], ["Mg", 0.6527, 0.8669, 0.586], ["O", 0.1195, 0.6242, 0.9867], ["O", 0.9872, 0.4637, 0.4675], ["Mg", 0.8516, 0.6207, 0.9156], ["Mg", 0.7507, 0.1221, 0.5003], ["O", 0.0017, 0.9987, 0.8944], ["Mg", 0.9512, 0.23, 0.6579], ["Mg", 0.8601, 0.9023, 0.9222], ["Mg", 0.6083, 0.6093, 0.5083], ["Mg", 0.4453, 0.3781, 0.759], ["Mg", 0.7206, 0.2395, 0.7428], ["Mg", 0.2139, 0.4394, 0.5879], ["Mg", 0.7572, 0.8104, 0.7483], ["O", 0.4418, 0.9488, 0.7611], ["O", 0.4744, 0.9851, 0.479], ["O", 0.7749, 0.0115, 0.9574], ["Mg", 0.5664, 0.1531, 0.6833], ["Mg", 0.1976, 0.338, 0.7457], ["Mg", 0.3581, 0.1603, 0.5977], ["O", 0.5544, 0.2924, 0.7211], ["O", 0.2851, 0.2565, 0.8925], ["Mg", 0.2199, 0.7235, 0.6343], ["Mg", 0.0992, 0.8888, 0.5006], ["O", 0.7292, 0.5321, 0.9507], ["O", 0.3056, 0.5282, 0.5433], ["Mg", 0.119, 0.072, 0.8512], ["O", 0.9746, 0.0629, 0.6841], ["O", 0.2305, 0.9937, 0.5269], ["O", 0.7242, 0.9748, 0.5323], ["O", 0.1696, 0.943, 0.7289], ["Mg", 0.6858, 0.2088, 0.8479], ["O", 0.3172, 0.2829, 0.7892], ["O", 0.2509, 0.789, 0.4739], ["Mg", 0.6246, 0.8924, 0.8652], ["O", 0.9632, 0.9723, 0.4694], ["Mg", 0.1666, 0.6026, 0.7979], ["N", 0.0087, 0.7239, 0.8167], ["Mg", 0.6182, 0.8785, 0.4958], ["O", 0.7488, 0.5397, 0.8613], ["Mg", 0.038, 0.8908, 0.6883], ["O", 0.1906, 0.5496, 0.6426], ["O", 0.9906, 0.5283, 0.896], ["Mg", 0.4128, 0.8467, 0.9185], ["O", 0.0509, 0.518, 0.5654], ["O", 0.3573, 0.3344, 0.622], ["O", 0.2684, 0.7693, 0.575], ["N", 0.6365, 0.1255, 0.4462], ["O", 0.5087, 0.9915, 0.9036], ["Mg", 0.8709, 0.9552, 0.8382], ["O", 0.8026, 0.2912, 0.8953], ["O", 0.0602, 0.8096, 0.6355], ["Mg", 0.9571, 0.6506, 0.7569], ["O", 0.0452, 0.2588, 0.7615], ["O", 0.9918, 0.934, 0.5605], ["Mg", 0.9354, 0.1765, 0.9061], ["Mg", 0.9388, 0.3903, 0.7446], ["O", 0.8419, 0.4777, 0.6171], ["Mg", 0.948, 0.2098, 0.8067], ["Mg", 0.0461, 0.8742, 0.7777], ["Mg", 0.9023, 0.8483, 0.6059], ["O", 0.7519, 0.0445, 0.8719], ["Mg", 0.6617, 0.4071, 0.9049], ["O", 0.0526, 0.2514, 0.9525], ["Mg", 0.3606, 0.3993, 0.5053], ["N", 0.0887, 0.5201, 0.7444], ["N", 0.7946, 0.3166, 0.7997], ["O", 0.7298, 0.8702, 0.8069], ["O", 0.511, 0.7751, 0.6149], ["N", 0.239, 0.7748, 0.8956], ["Mg", 0.2265, 0.3276, 0.8392], ["O", 0.7564, 0.7841, 0.4731], ["Mg", 0.2224, 0.3425, 0.6632], ["Mg", 0.4169, 0.3587, 0.9188], ["O", 0.5393, 0.1288, 0.8186], ["Mg", 0.5174, 0.3523, 0.5825], ["O", 0.2153, 0.5101, 0.8531], ["O", 0.2094, 0.2021, 0.7013], ["O", 0.5599, 0.252, 0.8962], ["O", 0.8769, 0.3798, 0.9876], ["O", 0.8354, 0.3203, 0.6991], ["O", 0.8593, 0.1993, 0.6049], ["O", 0.2122, 0.026, 0.9601], ["Mg", 0.6002, 0.6547, 0.9009], ["Mg", 0.432, 0.6592, 0.5688], ["Mg", 0.9564, 0.3467, 0.5793], ["O", 0.7874, 0.7475, 0.5725], ["Mg", 0.1618, 0.9226, 0.583], ["Mg", 0.7003, 0.479, 0.8048], ["O", 0.2587, 0.0229, 0.6208], ["O", 0.1012, 0.1488, 0.4388], ["Mg", 0.7384, 0.5747, 0.5802], ["Mg", 0.9407, 0.5687, 0.5164], ["Mg", 0.473, 0.6737, 0.8029], ["Mg", 0.4301, 0.1273, 0.872], ["Mg", 0.0139, 0.5242, 0.6279], ["O", 0.5174, 0.4538, 0.4755], ["O", 0.2553, 0.4623, 0.949], ["Mg", 0.9597, 0.104, 0.5666], ["O", 0.5297, 0.7366, 0.9527], ["O", 0.0473, 0.2579, 0.8579], ["O", 0.773, 0.7733, 0.8906], ["Mg", 0.2072, 0.1724, 0.5174], ["Mg", 0.0954, 0.6665, 0.873], ["O", 0.3308, 0.4268, 0.7104], ["O", 0.9749, 0.7879, 0.953], ["Mg", 0.9896, 0.2896, 0.4793], ["O", 0.0195, 0.7291, 0.5125], ["O", 0.3277, 0.731, 0.6874], ["Mg", 0.3596, 0.8693, 0.5138], ["O", 0.6058, 0.7577, 0.7164], ["O", 0.9996, 0.0326, 0.8036], ["Mg", 0.126, 0.8923, 0.9256], ["O", 0.3012, 0.7238, 0.7887], ["N", 0.4883, 0.7531, 0.8594], ["Mg", 0.6382, 0.5835, 0.7296], ["O", 0.5111, 0.7595, 0.5223], ["Mg", 0.69, 0.3735, 0.5033], ["O", 0.7681, 0.5232, 0.5199], ["O", 0.3761, 0.2462, 0.542], ["O", 0.2629, 0.2924, 0.4682], ["Mg", 0.4217, 0.9307, 0.6193], ["O", 0.498, 0.5054, 0.9013], ["Mg", 0.2734, 0.0501, 0.6813], ["O", 0.2872, 0.0298, 0.8372], ["Mg", 0.7286, 0.395, 0.6552], ["Mg", 0.3199, 0.8449, 0.8402], ["O", 0.3769, 0.8762, 0.9866], ["O", 0.5405, 0.5224, 0.7784], ["O", 0.7578, 0.9597, 0.6261], ["Mg", 0.2312, 0.5749, 0.7036], ["O", 0.5931, 0.5237, 0.6736], ["O", 0.4491, 0.0211, 0.6725], ["Mg", 0.2368, 0.2013, 0.9491], ["Mg", 0.6132, 0.0059, 0.7834], ["Mg", 0.1663, 0.6478, 0.5388], ["O", 0.6019, 0.2685, 0.6337], ["O", 0.9308, 0.8162, 0.7305], ["Mg", 0.314, 0.833, 0.7403], ["Mg", 0.4747, 0.3859, 0.6723], ["N", 0.0394, 0.2363, 0.5349], ["O", 0.6096, 0.1344, 0.9879], ["O", 0.6263, 0.6233, 0.4398], ["Mg", 0.3788, 0.1036, 0.7892], ["O", 0.5626, 0.5231, 0.5668], ["Mg", 0.8051, 0.016, 0.6807], ["Mg", 0.5024, 0.1229, 0.5257], ["O", 0.5072, 0.0434, 0.5813], ["Mg", 0.508, 0.6877, 0.6675], ["Mg", 0.8676, 0.8393, 0.5213]]}, "definitions": "The barrier for holes is the channel's valence edge less the insulator's, and that for electrons is the insulator's conduction edge less the channel's. By our own rule, the glass's valence edge passes over one filled level for every 20 anions, which in oxides usually puts it 0.2 to 0.7 eV under the highest, and with nitrogen can put it further. Its conduction edge passes over up to as many empty levels that are spread over fewer than ten atoms.", "run_times": ["r²SCAN and HSE06 on the channel's crystal in our DFT code (8 atoms): 26 s on 16 vCPUs (Intel Xeon).", "melt, quench and vibrations of the glass with PET-MAD, 6 runs (133 atoms): 2,557 to 3,021 s each on 4 vCPUs (AMD EPYC).", "r²SCAN relaxation of the glass in our DFT code, 6 runs (133 atoms): 213 to 528 s each on 16 vCPUs (AMD EPYC).", "levels of the glass in our DFT code, once with HSE06 and twice with dielectric-dependent PBE0, 6 runs (133 atoms): 305 to 602 s each on 16 vCPUs (AMD EPYC).", "melt and quench of the insulator on the channel with PET-MAD, 10 runs (252 atoms): 583 to 1,284 s each on 16 vCPUs (AMD EPYC, Intel Xeon).", "r²SCAN relaxation of the stack in our DFT code, 10 runs (252 atoms): 87 to 250 s each on 16 vCPUs (AMD EPYC, Intel Xeon)."]}